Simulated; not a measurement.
{"formula": "AlWO4", "space_group": "C2/m", "property": "barrier to an ion's migration", "of": {"ion": "Al", "charge": 3, "mechanism": "interstitial", "path": "the easiest"}, "method": {"name": "r²SCAN+U (U = 3 eV on W) in a supercell, on paths from nudged elastic bands in the learned potential PET-MAD", "program": "The DFT code, with UPET 0.3.1 and ASE 3.30 for the paths", "known_error": "For insulators' own interstitials we have compared only four barriers with measurements, and plain r²SCAN was 0.2 to 0.4 eV too low for F in three fluorites, and 0.06 for Ag in AgBr."}, "notes": ["The barrier is the least energy, above the lowest form of one isolated interstitial, at which the hops that were found join into an endless path. The energy to make the interstitial, its binding to other defects, and zero-point motion are left out.", "The supercell has 72 atoms and repeats every 9.1 Å, with the crystal's lattice held. The interstitial is made by adding Al³⁺, against a uniform background charge, so no polaron goes with it. A real interstitial may take a lower charge than that.", "The potential's own values, the hops' lengths and the size corrections come from structures that the learned potential PET-MAD relaxed and DFT didn't. The potential was trained on r²SCAN, and has no notion of charge.", "Each energy has its own size correction, for the strain between the defect and its periodic copies, which the potential finds in a cell of 288 atoms.", "Fixed settings of the search for hops, unless a run says otherwise: BFGS relaxes the defect's forms to 0.015 eV/Å or for 150 steps, whichever comes first. A band starts with 5 to 9 images between its ends, and has springs of 1 eV/Å² and the improved tangent. FIRE moves it to 0.3 eV/Å or for 25 steps, and then, with its top image climbing and looser limits for the others, to 0.04 eV/Å or for 80 steps. A band that passes a resting place is split there. A top image that hasn't settled is then moved on its own, by BFGS. A hop is given up if its ends relax to other places, if over 0.12 eV/Å is left on its top image, or if an atom jumps over 2.2 Å between images. In a larger cell BFGS relaxes each form and saddle to 0.01 eV/Å or for 110 steps, with a saddle kept from moving along its band. Any band still running 120 minutes into the search is stopped, and so is any relaxation at 180 minutes.", "Fixed settings of DFT's correction of a hop: it takes up to 10 quasi-Newton steps, which start from the potential's force constants and move no atom over 0.2 Å. They end once the next is predicted to change the energy by under 0.02 eV, or 0.06 after the last that is allowed, and that change is added. A saddle whose first forces reach 0.15 eV/Å (rms) is also tested by a step off it, if any step is left.", "The values leave out spin–orbit coupling.", "The remaining notes are on the crystal's structure and ground state.", "In our tests on oxides, the gap in r²SCAN with a U missed measured ones by 0.5 eV on average, and was about as often too wide as too narrow."], "caution": "Some of these results are doubtful; see the notes after them.", "values": {"barrier_eV": 0.54, "path_crosses_the_crystal": "along b", "hops_calculated_in_DFT": [{"between": "form C and form A", "length_Å": 1.43, "direction": "along b", "saddle_above_the_lowest_form_eV": 0.54}], "energy_above_the_lowest_form_eV": {"form C": 0.0, "form B": 0.05, "form A": 0.07}, "neighbours_of_the_moving_ion": {"at_the_limiting_saddle": "4 O at 1.75 Å, 1 more O at 2.56 Å and 2 Al at 2.58 to 2.65 Å", "nearest_other_atom_there": "W at 2.65 Å", "nearest_O_there_had_they_not_moved": "1.75 to 1.84 Å"}, "size_correction_in_the_barrier_eV": -0.04, "by_the_learned_potential_alone": {"barrier_eV": 0.6, "energies_along_the_limiting_hop_without_size_correction_eV": [0.06, 0.19, 0.45, 0.6, 0.51, 0.2, 0.0], "limiting_hop_bows_by_Å": 0.0}}, "structure": {"cell": {"a": 9.114, "b": 5.726, "c": 4.563, "beta": 92.34}, "sites": [["Al", "4i", 0.2393, 0, 0.5107], ["W", "4g", 0, 0.272, 0], ["O", "4i", 0.0972, 0, 0.8008], ["O", "4i", 0.3849, 0, 0.2219], ["O", "8j", 0.1506, 0.2544, 0.3028]], "relaxed_in": "r²SCAN+U (U = 3 eV on W)", "starting_structure": "a measured one from the Crystallography Open Database"}, "ground_state": {"method": "r²SCAN+U", "program": "dft", "energy_above_hull_meV_per_atom": 0, "magnetic_order": "none"}, "notes_on_the_results": {"notes": ["As the potential relaxes it, without DFT, the interstitial can rest in several forms. Form A is at (0.25, 0.25, 0.00), with 6 O at 1.76 to 1.95 Å and 2 W at 2.55 Å. Form B, which is 0.07 eV higher, is at (0.00, 0.24, 0.50), with 6 O at 1.77 to 1.95 Å and 2 W at 2.56 Å. Form C, which is 0.09 eV higher, is at (0.74, 0.50, 0.01), with 6 O at 1.76 to 1.95 Å and 2 Al at 2.52 Å. Form D, which is 0.18 eV higher, is at (0.50, 0.00, 0.50), with 6 O at 1.77 to 1.92 Å and 2 Al at 2.57 Å.", "On the potential's interstitial and saddle, r²SCAN+U found forces of 0.57 eV/Å (rms). Relaxing them in r²SCAN+U moved atoms by up to 0.06 Å. That took 2 steps for the interstitial and 2 steps for the saddle.", "No barrier is given for all three directions, since the search in the learned potential failed to reach the saddle of a hop that may decide the barrier, and a second search, in PET-OMat, gave no sound path either.", "In the supercell the potential has 0.60 eV for the saddle that limits its own easiest path, and on the same structures, with no atom moved, a second potential, PET-OMat, has 0.65 eV.", "The search follows a limited number of forms and hops, and can miss a lower path. Of 40 candidate hops, 23 were followed to a saddle, and 18 of those proved to be several hops in a row.", "The remaining notes are on the crystal's structure and ground state.", "One compound that might be among its lowest competing phases, W₈O₂₁ (from the Materials Project, space group Pbam, with 116 atoms in its primitive cell), went uncalculated, so the energy above the hull may be too low."]}, "run_times": {"this_property": ["The learned potential PET-MAD, relaxations and nudged elastic bands for an interstitial's hops (73 atoms, at least 23 paths, minima and saddles relaxed again with 289 atoms): 1.9 h on 16 vCPUs (AMD EPYC).", "The learned potential PET-MAD, finite-difference Hessian to precondition DFT's steps, 4 runs (73 atoms): 85 to 87 s each on 4 vCPUs (AMD EPYC), summing to 5.7 min.", "r²SCAN+U single point, 13 runs (73 atoms, 1 k-point, charged cell): 12 to 39 s each on 4 vCPUs, summing to 5.6 min.", "Together these used 31 vCPU-hours."]}}